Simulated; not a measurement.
{"formula": "Rb4PaU3S12", "space_group": "Im-3m", "property": "orbital make-up of the electronic states", "method": {"name": "r²SCAN+rVV10, with Löwdin's projections of the states", "program": "our DFT code", "known_error": "In our tests on 61 crystals, our DFT code and VASP agreed within 0.05 eV on a centre and 1 point on a share nine times in ten, but another choice of orbitals often changes a share by 10 to 60% of itself, and typically moves a centre by 0.1 eV, or by 0.3 for an early metal's d and 0.7 for a metal's p."}, "notes": ["Our DFT code projects the states on free atoms' orbitals, made orthogonal by Löwdin's method, and our own script averages over energy, so counts and shares are approximate.", "A shell's centre is the mean energy of the middle 80% of its filled states, over all its element's atoms, and its marks are the means around their 10% and 90% points. Its count includes its share of the bonds, so a formally empty shell has one too.", "Energies are from the valence-band top, and states are counted down to −12 eV, or −17 for Rb 4p, Pa 6d, U 6d and S 3p. A shell may have gaps between its marks, so its centre is a mean and needn't be a level. Weight in a distant band can pull a mark far out, and the centre too.", "In reality the 5f states of Pa and U are much changed by spin–orbit coupling and by correlation, which are left out, so their figures are only a rough guide.", "The shares of the highest filled and the lowest empty state are means over any states that are degenerate with them. Those within 0.3 eV can differ, since a flatter band nearby can outweigh that state.", "The rest of the states lies in shells that aren't named, such as most elements' outer s, or in no orbital, as between the atoms. Most metals' empty p shells aren't projected on, so their neighbours' counts and shares take in part of that weight.", "The d shells of Pa and U are wide enough to take in part of the neighbours' states, so their weight in the filled states can be too high.", "These states are calculated without spin–orbit coupling, which would split Rb 4p.", "The remaining notes are on the crystal's structure and ground state.", "Few compounds of Pa have been made, so a missing competing phase is likelier than usual.", "A partly filled 5f shell has several states in r²SCAN, and a calculation can end in one that is up to 0.1 eV per atom above the lowest, with another gap and another ranking of the magnetic orders.", "The ground state's moments on uranium are the spins alone, without the orbital moments that spin–orbit coupling brings. The real moments on uranium, and their order, may be quite different, or they may vanish.", "r²SCAN puts the filled 5f levels of uranium too high and the empty ones too low, so the real gap may be much wider than r²SCAN's.", "The ground state's band edges weren't searched for again with spin–orbit coupling, so its gap with that may be too wide. The ground state's two gaps alone don't show whether spin–orbit coupling has inverted the bands.", "With spin–orbit coupling a gap in r²SCAN+rVV10 is usually too narrow, unless the bands are inverted, so it needn't be nearer the real one than the gap without.", "r²SCAN+rVV10 can choose the wrong magnetic order, or give one to a crystal that really has none."], "caution": "The crystal's structure or ground state is in some doubt; see the notes after the results.", "structure": {"cell": {"a": 10.399}, "sites": [["Rb", "8c", 0.25, 0.25, 0.25], ["Pa", "2a", 0, 0, 0], ["U", "6b", 0, 0.5, 0.5], ["S", "12d", 0.25, 0, 0.5], ["S", "12e", 0.2511, 0, 0]], "relaxed_in": "r²SCAN+rVV10", "starting_structure": "a calculated one from the Alexandria database"}, "values": {"filled_shells": {"Rb 4p": {"electrons_per_atom": 6.0, "centre_eV": -10.13, "lower_mark_eV": -10.2, "upper_mark_eV": -10.1}, "Pa 6d": {"electrons_per_atom": 2.8, "centre_eV": null, "lower_mark_eV": null, "upper_mark_eV": -2.0}, "Pa 5f": {"electrons_per_atom": 1.7, "centre_eV": -1.65, "lower_mark_eV": -3.6, "upper_mark_eV": -0.9}, "U 6d": {"electrons_per_atom": 2.7, "centre_eV": null, "lower_mark_eV": null, "upper_mark_eV": -2.0}, "U 5f": {"electrons_per_atom": 2.9, "centre_eV": -1.07, "lower_mark_eV": -2.4, "upper_mark_eV": -0.2}, "S 3p": {"electrons_per_atom": 4.5, "centre_eV": -2.03, "lower_mark_eV": -3.5, "upper_mark_eV": -0.8}}, "shares_within_0.3_eV_of_the_valence_band_top_percent": {"U 5f": 67, "S 3p": 33}, "shares_within_0.3_eV_of_the_conduction_band_bottom_percent": {"U 5f": 75, "S 3p": 9, "Pa 5f": 8, "U 6d": 2, "Pa 6d": 1, "the rest": 5}, "shares_of_the_highest_filled_state_percent": {"S 3p": 100}, "shares_of_the_lowest_empty_state_percent": {"U 5f": 72, "Pa 5f": 18, "S 3p": 4, "the rest": 6}}, "ground_state": {"method": "r²SCAN+rVV10", "program": "our DFT code", "energy_above_hull_meV_per_atom": 1, "magnetic_order": "antiferromagnetic", "kind_of_order_is_decided_in_this_method": false}, "notes_on_the_results": {"notes": ["Part of Pa 6d lies far down, among the s bands, which pull its lower mark down to −12.0 eV, and can pull its centre too, which comes out at −4.57 eV, so neither is given as a value.", "Part of U 6d lies far down, among the s bands, which pull its lower mark down to −11.9 eV, and can pull its centre too, which comes out at −4.53 eV, so neither is given as a value.", "The highest energy at which Rb 4p holds most of the states is −10.01 eV, and the next band begins 5.85 eV above that.", "The remaining notes are on the crystal's structure and ground state.", "Its orders lie further apart than couplings of spins could put them, mostly by their fillings of the 5f orbitals, so the order is in doubt."]}, "run_times": {"this_property": ["Our DFT code, r²SCAN+rVV10 single point with density of states (40 atoms, 3×3×3 k-mesh, 6×6×6 k-mesh for the density of states, spin-polarised): 1.8 min on 16 vCPUs (AMD EPYC)."]}}